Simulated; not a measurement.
{"material": "TiSi on AlAs(110)", "family": "semiconductors under one contact", "design": {"semiconductor": "AlAs", "face": "(110)", "contact": "TiSi"}, "name": "TiSi on AlAs(110)", "semiconductor": "AlAs", "semiconductor_face": "(110)", "contact": "TiSi", "contact_structure": "FeB type", "contact_space_group": "Pnma", "spin": "none, so any magnetic order is left out", "terminating_element": null, "segregated_element": null, "method": "Periodic cells of alternating semiconductor and contact, each with two interfaces and its own orientation of the contact, which takes the strain. The learned potential PET-MAD chose each cell's endings and arrangement. Our DFT code then relaxed all but the semiconductor's middle in r²SCAN (PAW, 480 eV). A barrier joins r²SCAN's Fermi level to the bulk's HSE06 band edges through the electrostatic potential in that middle, with spin–orbit coupling in the valence edge. It and the interface energy are means of the cell's two interfaces. The interface energy is against the bulk semiconductor and the strained contact, whose strain energy is the learned potential's, at the chemical potentials given, which are in the middle of any range that is left free, and against the pure element for any added atoms. That with no reservoir has each cell at the potentials that favour it least, of those that the two crystals allow. A relaxation has settled once its forces are under 0.12 eV/Å and the next step promises under 0.03 eV, or once they are under 0.35 eV/Å and two steps have gained under 0.03 eV.", "check_against_measurements": {"summary": "The calculated electron barriers were compared with 84 published values, for cleanly laid metals and a few silicides on 16 semiconductors, and their difference between two semiconductors under one contact was 0.42 eV off (root mean square), or 0.38 eV without two partly finished cases. Diamond, SiC, GaN and ZnO were then set aside, as their barriers had been 0.6 to 1.2 eV off in separate checks of changing the contact, and on the other eleven it was 0.30 eV off, against 0.58 eV for predicting none, with barriers that were 0.16 eV too low on average, and nearly 0.4 eV on ZnS, ZnTe and CdTe. The difference between two contacts on one III–V crystal was worse than predicting none, and so was that between two nitrides or other such compounds on Si or Ge. On Ge, counting a later comparison, six of the seven contacts that were calculated under 0.35 eV measure 0.49 to 0.60. The ordered alloys, InAs, GaSb, AlSb, AlP, BP, BAs, BeTe, CdSe, the polar faces of CdS, compound contacts on any of these but Si and Ge, hole barriers, interface energies and the effect of changing the face are unchecked.", "properties": {"electron barrier": {"bar": "missed, with an error in a change of 0.42 eV, against a bar of 0.40 and 1.50 for predicting no change, once two partly finished cases are counted", "least_change_taken_as_resolved": "0.45 eV"}}, "failed": {"a barrier's change between two contacts on one III–V crystal": "an error in a change of 0.22 eV, against a bar of 0.40 and 0.17 for predicting no change", "a barrier's change between two nitrides or other such compounds on Si or Ge": "an error in a change of 0.36 eV, against a bar of 0.40 and 0.26 for predicting no change"}}, "notes": ["arsenic's chemical potential is against its layers as r²SCAN relaxed them, which lie much further apart than in grey arsenic", "every interface is clean and at 0 K; the search lets the outer 3 to 4 Å of each crystal mix, which for a reactive metal can take up most or all of the contact, as that may be only 11 Å thick", "the search is short and can miss the lowest arrangement, and the barriers have no image lowering or band bending", "the k-mesh is shifted to leave out the zone's centre, so states at a band's very edge aren't sampled; a negative barrier means that the Fermi level lies in the band, and its size is rough", "VASP supplied the band edges' small steps from the k-mesh to the true extrema, and the spin–orbit shift"], "caution": "Some of these results are doubtful; see the notes after them.", "electron_barrier_eV": 0.65, "hole_barrier_eV": 1.34, "hse06_band_gap_eV": 1.99, "interface_energy_J_per_m2": 1.45, "interface_energy_with_no_reservoir_J_per_m2": 2.16, "values_are": "means over the cells", "cells_without_a_result": 0, "barrier_standard_error_eV": 0.08, "barrier_standard_error_is": "from the 0.14 eV by which such a contact's cells usually scatter", "chemical_potentials_against_the_elements_eV": {"Al": -0.63, "As": -0.63, "Ti": -0.8, "Si": -0.8}, "cells": [{"contact_face": "(100)", "contact_strains_percent": [-1.5, -4.3], "area_angstrom2": 68.4, "formula": "Al38As41Si32Ti41", "electron_barrier_eV": 0.69, "hole_barrier_eV": 1.31, "interface_energy_J_per_m2": 1.48, "k_mesh": [4, 4, 1], "largest_force_eV_per_angstrom": 0.085, "relaxation_settled": true, "thickest_mixed_layer_angstrom": 0.5, "contact_atoms": 73, "contact_atoms_over_3.6_angstrom_from_the_semiconductors": 53, "structure_from_the_learned_potential": {"lattice_angstrom": [[4.014, 5.676, 0.0], [-8.028, 5.676, 0.0], [-1.755, -2.689, 41.922]], "species": ["Si", "Si", "Si", "Si", "Si", "Si", "Si", "Si", "Ti", "Ti", "Ti", "Ti", "Ti", "Ti", "Ti", "Ti", "As", "Al", "As", "As", "As", "Ti", "Al", "Al", "As", "As", "Al", "As", "Al", "Al", "Al", "As", "Al", "As", "As", "Al", "As", "Al", "As", "Al", "As", "Al", "As", "Al", "As", "Al", "As", "Al", "As", "Al", "As", "Al", "As", "Al", "As", "Al", "As", "Al", "As", "Al", "As", "Al", "As", "Al", "As", "Al", "As", "Al", "As", "Al", "As", "Al", "As", "Al", "As", "Al", "As", "As", "As", "Al", "As", "Al", "Al", "Al", "As", "Al", "Al", "As", "As", "As", "As", "Al", "Al", "Al", "As", "As", "Ti", "Ti", "Ti", "Ti", "Ti", "Ti", "Ti", "Ti", "Si", "Si", "Si", "Si", "Si", "Si", "Si", "Si", "Ti", "Ti", "Ti", "Ti", "Ti", "Ti", "Ti", "Ti", "Si", "Si", "Si", "Si", "Si", "Si", "Si", "Si", "Ti", "Ti", "Ti", "Ti", "Ti", "Ti", "Ti", "Ti", "Si", "Si", "Si", "Si", "Si", "Si", "Si", "Si", "Ti", "Ti", "Ti", "Ti", "Ti", "Ti", "Ti", "Ti"], "cartesian_positions_angstrom": [[-3.049, 9.945, -16.228], [-4.995, 7.117, -16.21], [0.936, 7.06, -16.192], [-1.053, 4.202, -16.146], [-4.813, 4.835, -15.698], [-2.779, 7.685, -15.674], [-0.863, 1.9, -15.661], [1.196, 4.776, -15.657], [-6.892, 6.322, -14.751], [-0.93, 6.263, -14.69], [-2.992, 3.376, -14.632], [-4.917, 9.13, -14.612], [0.134, 3.34, -13.926], [-3.794, 6.279, -13.892], [-1.984, 9.336, -13.857], [1.95, 6.27, -13.798], [-3.969, 10.96, -12.686], [-6.022, 7.59, -12.436], [-0.148, 5.19, -12.345], [-3.583, 8.214, -12.255], [-4.017, 4.324, -12.178], [-0.97, 7.595, -12.144], [-1.9, 2.91, -12.093], [-4.033, 11.371, -10.158], [-6.024, 7.021, -10.04], [2.042, 7.214, -10.015], [-3.985, 5.638, -10.028], [-2.007, 7.095, -9.864], [0.031, 5.789, -9.912], [-5.994, 8.48, -8.049], [-1.998, 2.88, -7.973], [-4.046, 9.954, -8.113], [-2.03, 8.564, -7.956], [0.045, 4.232, -8.039], [-4.015, 4.247, -8.015], [-4.014, 5.676, -6.021], [-2.007, 7.095, -6.021], [-8.028, 5.676, -6.021], [-6.021, 7.095, -6.021], [0.0, 5.676, -6.021], [-2.007, 1.419, -6.021], [-2.007, 8.514, -4.014], [-4.014, 4.257, -4.014], [-6.021, 8.514, -4.014], [-4.014, 9.934, -4.014], [-2.007, 2.838, -4.014], [0.0, 4.257, -4.014], [-4.014, 5.676, -2.007], [-2.007, 7.095, -2.007], [0.0, 0.0, -2.007], [-6.021, 7.095, -2.007], [0.0, 5.676, -2.007], [-2.007, 1.419, -2.007], [-2.007, 8.514, 0.0], [-4.014, 4.257, 0.0], [-6.021, 8.514, 0.0], [-4.014, 9.934, 0.0], [-2.007, 2.838, 0.0], [0.0, 4.257, 0.0], [-4.014, 5.676, 2.007], [-2.007, 7.095, 2.007], [-8.028, 5.676, 2.007], [-6.021, 7.095, 2.007], [0.0, 5.676, 2.007], [-2.007, 1.419, 2.007], [-2.007, 8.514, 4.014], [-4.014, 4.257, 4.014], [2.007, 2.838, 4.014], [-4.014, 9.934, 4.014], [-2.007, 2.838, 4.014], [0.0, 4.257, 4.014], [-4.014, 5.676, 6.021], [-2.007, 7.095, 6.021], [-8.028, 5.676, 6.021], [-6.021, 7.095, 6.021], [0.0, 5.676, 6.021], [-2.007, 1.419, 6.021], [-3.974, 9.893, 7.956], [-0.047, 4.261, 8.026], [-6.038, 8.612, 7.903], [-4.021, 4.243, 8.13], [-1.994, 8.489, 8.039], [-2.013, 2.783, 8.094], [-3.87, 11.331, 9.884], [-6.033, 7.254, 9.87], [-0.055, 5.63, 10.061], [-4.108, 5.734, 10.12], [-2.05, 7.086, 10.079], [2.077, 6.945, 10.092], [-3.298, 10.14, 11.998], [-0.953, 4.266, 11.994], [1.493, 2.729, 11.974], [-2.719, 7.701, 12.384], [-1.028, 1.776, 12.415], [-4.416, 5.175, 12.575], [1.559, 5.171, 12.82], [-0.604, 6.321, 13.752], [-6.693, 6.353, 13.774], [-2.653, 3.69, 13.76], [-4.699, 9.288, 13.832], [-1.664, 9.3, 14.488], [0.306, 3.542, 14.575], [-3.641, 6.475, 14.645], [2.335, 6.444, 14.809], [0.412, 7.819, 15.511], [-5.584, 7.752, 15.572], [-3.582, 10.617, 15.612], [-1.567, 4.961, 15.599], [-1.765, 7.255, 16.11], [-3.799, 4.401, 16.114], [0.249, 1.548, 16.166], [2.221, 4.342, 16.182], [0.325, 5.759, 17.076], [-3.696, 8.565, 17.088], [-1.704, 2.897, 17.07], [-5.691, 5.734, 17.092], [-0.685, 8.587, 18.006], [3.324, 5.738, 18.029], [-2.691, 5.751, 18.004], [1.319, 2.891, 18.05], [1.229, 7.226, 18.943], [-2.775, 10.058, 18.941], [-0.772, 4.383, 18.931], [-4.78, 7.219, 18.949], [-2.582, 7.797, 19.533], [1.42, 4.961, 19.537], [-4.589, 4.958, 19.533], [-0.589, 2.12, 19.538], [-0.668, 6.434, 20.451], [-4.679, 9.277, 20.449], [-2.671, 3.602, 20.45], [-6.687, 6.436, 20.449], [-1.667, 9.279, 21.399], [2.34, 6.436, 21.4], [-3.672, 6.44, 21.401], [0.334, 3.596, 21.399], [0.424, 7.795, 22.316], [-3.593, 10.638, 22.312], [-1.581, 4.956, 22.321], [-5.599, 7.802, 22.31], [-1.771, 7.229, 22.905], [2.233, 4.387, 22.904], [-3.776, 4.387, 22.902], [0.226, 1.542, 22.905], [0.307, 5.738, 23.846], [-3.689, 8.599, 23.827], [-1.704, 2.886, 23.849], [-5.696, 5.752, 23.817], [-0.659, 8.587, 24.764], [3.318, 5.727, 24.772], [-2.685, 5.759, 24.756], [1.307, 2.894, 24.748]]}, "structure_relaxed_in_r2scan": {"lattice_angstrom": [[4.014, 5.676, 0.0], [-8.028, 5.676, 0.0], [-1.762, -2.696, 41.882]], "species": ["Si", "Si", "Si", "Si", "Si", "Si", "Si", "Si", "Ti", "Ti", "Ti", "Ti", "Ti", "Ti", "Ti", "Ti", "As", "Al", "As", "As", "As", "Ti", "Al", "Al", "As", "As", "Al", "As", "Al", "Al", "Al", "As", "Al", "As", "As", "Al", "As", "Al", "As", "Al", "As", "Al", "As", "Al", "As", "Al", "As", "Al", "As", "Al", "As", "Al", "As", "Al", "As", "Al", "As", "Al", "As", "Al", "As", "Al", "As", "Al", "As", "Al", "As", "Al", "As", "Al", "As", "Al", "As", "Al", "As", "Al", "As", "As", "As", "Al", "As", "Al", "Al", "Al", "As", "Al", "Al", "As", "As", "As", "As", "Al", "Al", "Al", "As", "As", "Ti", "Ti", "Ti", "Ti", "Ti", "Ti", "Ti", "Ti", "Si", "Si", "Si", "Si", "Si", "Si", "Si", "Si", "Ti", "Ti", "Ti", "Ti", "Ti", "Ti", "Ti", "Ti", "Si", "Si", "Si", "Si", "Si", "Si", "Si", "Si", "Ti", "Ti", "Ti", "Ti", "Ti", "Ti", "Ti", "Ti", "Si", "Si", "Si", "Si", "Si", "Si", "Si", "Si", "Ti", "Ti", "Ti", "Ti", "Ti", "Ti", "Ti", "Ti"], "cartesian_positions_angstrom": [[-3.048, 9.947, -16.219], [-4.985, 7.132, -16.195], [0.932, 7.059, -16.185], [-1.049, 4.199, -16.136], [-4.815, 4.856, -15.672], [-2.762, 7.698, -15.658], [-0.872, 1.898, -15.641], [1.199, 4.769, -15.642], [-6.894, 6.324, -14.756], [-0.938, 6.249, -14.662], [-2.989, 3.37, -14.605], [-4.91, 9.145, -14.588], [0.141, 3.329, -13.912], [-3.749, 6.293, -13.868], [-1.959, 9.343, -13.824], [1.923, 6.264, -13.771], [-3.97, 10.976, -12.684], [-5.968, 7.538, -12.485], [-0.111, 5.165, -12.328], [-3.585, 8.247, -12.247], [-3.994, 4.325, -12.175], [-0.92, 7.582, -12.136], [-1.905, 2.936, -12.095], [-4.056, 11.385, -10.158], [-6.05, 7.037, -10.058], [2.002, 7.209, -10.024], [-4.011, 5.648, -10.032], [-2.025, 7.064, -9.833], [-0.003, 5.773, -9.898], [-5.996, 8.476, -8.063], [-2.007, 2.873, -7.988], [-4.051, 9.961, -8.106], [-2.035, 8.566, -7.972], [0.044, 4.22, -8.022], [-4.025, 4.25, -8.011], [-4.014, 5.676, -6.021], [-2.007, 7.095, -6.021], [-8.028, 5.676, -6.021], [-6.021, 7.095, -6.021], [0.0, 5.676, -6.021], [-2.007, 1.419, -6.021], [-2.007, 8.514, -4.014], [-4.014, 4.257, -4.014], [-6.021, 8.514, -4.014], [-4.014, 9.934, -4.014], [-2.007, 2.838, -4.014], [0.0, 4.257, -4.014], [-4.014, 5.676, -2.007], [-2.007, 7.095, -2.007], [0.0, 0.0, -2.007], [-6.021, 7.095, -2.007], [0.0, 5.676, -2.007], [-2.007, 1.419, -2.007], [-2.007, 8.514, 0.0], [-4.014, 4.257, 0.0], [-6.021, 8.514, 0.0], [-4.014, 9.934, 0.0], [-2.007, 2.838, 0.0], [0.0, 4.257, 0.0], [-4.014, 5.676, 2.007], [-2.007, 7.095, 2.007], [-8.028, 5.676, 2.007], [-6.021, 7.095, 2.007], [0.0, 5.676, 2.007], [-2.007, 1.419, 2.007], [-2.007, 8.514, 4.014], [-4.014, 4.257, 4.014], [2.007, 2.838, 4.014], [-4.014, 9.934, 4.014], [-2.007, 2.838, 4.014], [0.0, 4.257, 4.014], [-4.014, 5.676, 6.021], [-2.007, 7.095, 6.021], [-8.028, 5.676, 6.021], [-6.021, 7.095, 6.021], [0.0, 5.676, 6.021], [-2.007, 1.419, 6.021], [-3.968, 9.897, 7.953], [-0.034, 4.281, 8.033], [-6.033, 8.615, 7.913], [-4.015, 4.233, 8.111], [-1.997, 8.48, 8.055], [-1.987, 2.785, 8.103], [-3.856, 11.331, 9.897], [-6.021, 7.246, 9.863], [-0.026, 5.625, 10.104], [-4.101, 5.721, 10.106], [-2.032, 7.058, 10.077], [2.087, 6.954, 10.1], [-3.221, 10.139, 12.003], [-0.936, 4.244, 12.018], [1.506, 2.737, 11.968], [-2.705, 7.727, 12.375], [-0.997, 1.778, 12.443], [-4.377, 5.171, 12.558], [1.562, 5.194, 12.805], [-0.596, 6.329, 13.765], [-6.658, 6.378, 13.784], [-2.669, 3.66, 13.784], [-4.707, 9.293, 13.827], [-1.665, 9.299, 14.45], [0.286, 3.576, 14.547], [-3.673, 6.468, 14.633], [2.311, 6.447, 14.817], [0.396, 7.814, 15.531], [-5.584, 7.765, 15.577], [-3.596, 10.625, 15.607], [-1.592, 4.97, 15.614], [-1.784, 7.262, 16.112], [-3.821, 4.402, 16.126], [0.243, 1.556, 16.167], [2.206, 4.349, 16.188], [0.32, 5.764, 17.078], [-3.707, 8.569, 17.086], [-1.712, 2.906, 17.065], [-5.709, 5.751, 17.085], [-0.689, 8.584, 18.027], [3.32, 5.734, 18.038], [-2.701, 5.754, 18.018], [1.318, 2.894, 18.063], [1.224, 7.228, 18.938], [-2.777, 10.057, 18.939], [-0.779, 4.386, 18.927], [-4.788, 7.22, 18.949], [-2.593, 7.8, 19.529], [1.408, 4.966, 19.536], [-4.594, 4.963, 19.534], [-0.601, 2.125, 19.529], [-0.678, 6.442, 20.431], [-4.69, 9.28, 20.431], [-2.68, 3.606, 20.433], [-6.7, 6.443, 20.434], [-1.674, 9.282, 21.397], [2.336, 6.436, 21.4], [-3.677, 6.447, 21.403], [0.325, 3.595, 21.395], [0.418, 7.794, 22.299], [-3.6, 10.636, 22.299], [-1.586, 4.959, 22.305], [-5.603, 7.802, 22.294], [-1.772, 7.231, 22.892], [2.225, 4.384, 22.891], [-3.777, 4.386, 22.887], [0.222, 1.54, 22.893], [0.305, 5.738, 23.822], [-3.693, 8.593, 23.802], [-1.712, 2.888, 23.817], [-5.691, 5.746, 23.78], [-0.657, 8.592, 24.748], [3.304, 5.726, 24.748], [-2.681, 5.762, 24.739], [1.301, 2.897, 24.74]]}}, {"contact_face": "(010)", "contact_strains_percent": [6.9, -1.5], "area_angstrom2": 68.4, "formula": "Al36As38Si35Ti38", "electron_barrier_eV": 0.55, "hole_barrier_eV": 1.45, "interface_energy_J_per_m2": 1.49, "k_mesh": [4, 4, 1], "largest_force_eV_per_angstrom": 0.073, "relaxation_settled": true, "thickest_mixed_layer_angstrom": 0.4, "contact_atoms": 73, "contact_atoms_over_3.6_angstrom_from_the_semiconductors": 50, "structure_from_the_learned_potential": {"lattice_angstrom": [[4.014, 5.676, 0.0], [-8.028, 5.676, 0.0], [2.286, 2.11, 40.969]], "species": ["Si", "Ti", "Ti", "Si", "Ti", "Si", "Ti", "Si", "Si", "Si", "Ti", "Ti", "Ti", "Ti", "Si", "Si", "Ti", "Ti", "Al", "As", "Al", "Al", "As", "As", "As", "As", "As", "Al", "Al", "Al", "Al", "Al", "Al", "As", "As", "As", "Al", "As", "Al", "As", "Al", "As", "Al", "As", "Al", "As", "Al", "As", "Al", "As", "Al", "As", "Al", "As", "Al", "As", "Al", "As", "Al", "As", "Al", "As", "Al", "As", "Al", "As", "Al", "As", "Al", "As", "Al", "As", "Al", "As", "Al", "As", "Al", "As", "As", "As", "As", "Al", "Al", "Al", "Al", "As", "Al", "Al", "As", "As", "As", "Si", "As", "Ti", "Si", "Ti", "Si", "Ti", "Ti", "Si", "Ti", "Ti", "Si", "Si", "Si", "Ti", "Ti", "Ti", "Ti", "Si", "Si", "Si", "Si", "Ti", "Ti", "Ti", "Ti", "Si", "Si", "Ti", "Ti", "Si", "Si", "Ti", "Ti", "Si", "Si", "Si", "Si", "Ti", "Ti", "Ti", "Ti", "Si", "Si", "Ti", "Ti", "Si", "Si", "Ti", "Ti", "Si", "Si", "Si", "Si", "Ti", "Ti"], "cartesian_positions_angstrom": [[0.333, 4.823, -16.114], [-1.065, 8.938, -16.108], [2.975, 6.105, -16.109], [-2.414, 2.549, -16.107], [-6.136, 8.213, -16.084], [-3.65, 7.673, -16.069], [-2.13, 5.398, -16.075], [-6.44, 5.413, -16.025], [1.894, 4.472, -14.434], [-3.284, 3.797, -14.348], [-4.579, 6.04, -14.326], [0.404, 6.706, -14.323], [-3.706, 9.604, -14.319], [-0.65, 3.185, -14.271], [-2.139, 7.38, -14.243], [-7.218, 6.66, -14.13], [-1.972, 5.413, -12.721], [2.806, 5.997, -12.696], [-5.854, 8.196, -12.541], [0.442, 4.695, -12.319], [-2.482, 2.678, -12.26], [-1.829, 8.475, -12.084], [-4.258, 4.628, -11.963], [-3.934, 9.704, -11.716], [-6.091, 7.239, -10.13], [-1.982, 7.023, -10.093], [2.022, 7.097, -10.096], [0.051, 5.639, -10.019], [-3.937, 11.371, -9.924], [-4.13, 5.825, -9.88], [-1.99, 8.497, -8.034], [-6.032, 8.51, -8.035], [-1.987, 2.833, -8.041], [-4.008, 4.244, -8.032], [0.002, 4.245, -8.029], [-4.007, 9.903, -7.993], [-4.014, 5.676, -6.021], [-2.007, 7.095, -6.021], [-8.028, 5.676, -6.021], [-6.021, 7.095, -6.021], [0.0, 5.676, -6.021], [-2.007, 1.419, -6.021], [-2.007, 8.514, -4.014], [-4.014, 4.257, -4.014], [-6.021, 8.514, -4.014], [-4.014, 9.934, -4.014], [-2.007, 2.838, -4.014], [0.0, 4.257, -4.014], [-4.014, 5.676, -2.007], [-2.007, 7.095, -2.007], [0.0, 0.0, -2.007], [-6.021, 7.095, -2.007], [0.0, 5.676, -2.007], [-2.007, 1.419, -2.007], [-2.007, 8.514, 0.0], [-4.014, 4.257, 0.0], [-6.021, 8.514, 0.0], [-4.014, 9.934, 0.0], [-2.007, 2.838, 0.0], [0.0, 4.257, 0.0], [-4.014, 5.676, 2.007], [-2.007, 7.095, 2.007], [-8.028, 5.676, 2.007], [-6.021, 7.095, 2.007], [0.0, 5.676, 2.007], [-2.007, 1.419, 2.007], [-2.007, 8.514, 4.014], [-4.014, 4.257, 4.014], [2.007, 2.838, 4.014], [-4.014, 9.934, 4.014], [-2.007, 2.838, 4.014], [0.0, 4.257, 4.014], [-4.014, 5.676, 6.021], [-2.007, 7.095, 6.021], [-8.028, 5.676, 6.021], [-6.021, 7.095, 6.021], [0.0, 5.676, 6.021], [-2.007, 1.419, 6.021], [-4.002, 9.914, 7.966], [-4.025, 4.26, 8.059], [-0.021, 4.243, 8.081], [-6.008, 8.555, 7.978], [-2.002, 8.504, 8.028], [-2.046, 2.8, 8.063], [-4.044, 11.45, 9.832], [-5.953, 7.072, 9.97], [-3.84, 5.619, 10.091], [-0.02, 5.713, 10.062], [-1.998, 7.22, 10.11], [2.009, 7.198, 10.207], [-4.058, 9.898, 11.778], [1.382, 2.842, 11.771], [-3.844, 3.95, 12.126], [-1.325, 3.145, 12.403], [-0.962, 5.899, 12.429], [1.64, 5.335, 12.476], [0.088, 0.95, 12.524], [-2.263, 8.229, 12.544], [-5.481, 5.99, 12.585], [-4.195, 7.574, 14.117], [0.143, 7.499, 14.196], [-2.806, 5.386, 14.204], [-1.386, 1.276, 14.255], [-0.151, 4.64, 14.237], [-5.329, 4.106, 14.282], [-3.776, 10.39, 14.35], [1.21, 2.465, 14.335], [-1.334, 3.172, 16.029], [-5.327, 6.021, 16.013], [-4.994, 8.828, 16.006], [-0.995, 6.002, 15.997], [0.191, 0.913, 16.064], [-3.794, 3.737, 16.005], [1.654, 5.299, 16.02], [-2.375, 8.142, 16.011], [-3.824, 10.336, 17.801], [0.181, 7.504, 17.784], [-1.356, 1.258, 17.807], [-5.351, 4.094, 17.781], [1.228, 2.527, 17.804], [-2.792, 5.357, 17.785], [-0.149, 4.672, 17.791], [-4.159, 7.505, 17.8], [-1.335, 3.169, 19.563], [-5.347, 6.002, 19.564], [-5.004, 8.843, 19.574], [-0.996, 6.007, 19.561], [0.202, 0.904, 19.566], [-3.816, 3.742, 19.56], [1.652, 5.309, 19.566], [-2.359, 8.155, 19.565], [-3.819, 10.344, 21.34], [0.193, 7.508, 21.334], [-1.338, 1.257, 21.334], [-5.353, 4.096, 21.342], [1.223, 2.517, 21.341], [-2.794, 5.352, 21.336], [-0.147, 4.665, 21.327], [-4.157, 7.497, 21.34], [-1.338, 3.171, 23.092], [-5.342, 6.01, 23.125], [-4.995, 8.831, 23.113], [-0.988, 6.006, 23.099], [0.197, 0.904, 23.115], [-3.82, 3.74, 23.119], [1.66, 5.3, 23.087], [-2.364, 8.149, 23.117]]}, "structure_relaxed_in_r2scan": {"lattice_angstrom": [[4.014, 5.676, 0.0], [-8.028, 5.676, 0.0], [2.258, 2.12, 41.006]], "species": ["Si", "Ti", "Ti", "Si", "Ti", "Si", "Ti", "Si", "Si", "Si", "Ti", "Ti", "Ti", "Ti", "Si", "Si", "Ti", "Ti", "Al", "As", "Al", "Al", "As", "As", "As", "As", "As", "Al", "Al", "Al", "Al", "Al", "Al", "As", "As", "As", "Al", "As", "Al", "As", "Al", "As", "Al", "As", "Al", "As", "Al", "As", "Al", "As", "Al", "As", "Al", "As", "Al", "As", "Al", "As", "Al", "As", "Al", "As", "Al", "As", "Al", "As", "Al", "As", "Al", "As", "Al", "As", "Al", "As", "Al", "As", "Al", "As", "As", "As", "As", "Al", "Al", "Al", "Al", "As", "Al", "Al", "As", "As", "As", "Si", "As", "Ti", "Si", "Ti", "Si", "Ti", "Ti", "Si", "Ti", "Ti", "Si", "Si", "Si", "Ti", "Ti", "Ti", "Ti", "Si", "Si", "Si", "Si", "Ti", "Ti", "Ti", "Ti", "Si", "Si", "Ti", "Ti", "Si", "Si", "Ti", "Ti", "Si", "Si", "Si", "Si", "Ti", "Ti", "Ti", "Ti", "Si", "Si", "Ti", "Ti", "Si", "Si", "Ti", "Ti", "Si", "Si", "Si", "Si", "Ti", "Ti"], "cartesian_positions_angstrom": [[0.362, 4.817, -16.104], [-1.029, 8.935, -16.132], [3.005, 6.072, -16.12], [-2.378, 2.548, -16.116], [-6.112, 8.205, -16.087], [-3.623, 7.682, -16.091], [-2.11, 5.389, -16.116], [-6.406, 5.422, -16.029], [1.923, 4.447, -14.435], [-3.25, 3.806, -14.378], [-4.551, 6.032, -14.343], [0.433, 6.722, -14.302], [-3.659, 9.601, -14.318], [-0.639, 3.172, -14.246], [-2.115, 7.365, -14.291], [-7.21, 6.648, -14.129], [-1.993, 5.437, -12.738], [2.79, 6.013, -12.718], [-5.898, 8.174, -12.551], [0.436, 4.719, -12.32], [-2.52, 2.705, -12.249], [-1.835, 8.465, -12.126], [-4.272, 4.629, -11.924], [-3.969, 9.67, -11.72], [-6.118, 7.248, -10.114], [-1.998, 7.035, -10.076], [1.996, 7.096, -10.084], [0.024, 5.634, -10.023], [-3.964, 11.365, -9.945], [-4.15, 5.833, -9.859], [-1.999, 8.505, -8.044], [-6.038, 8.518, -8.043], [-1.993, 2.829, -8.052], [-4.012, 4.246, -8.006], [-0.009, 4.249, -8.012], [-4.014, 9.913, -7.988], [-4.014, 5.676, -6.021], [-2.007, 7.095, -6.021], [-8.028, 5.676, -6.021], [-6.021, 7.095, -6.021], [0.0, 5.676, -6.021], [-2.007, 1.419, -6.021], [-2.007, 8.514, -4.014], [-4.014, 4.257, -4.014], [-6.021, 8.514, -4.014], [-4.014, 9.934, -4.014], [-2.007, 2.838, -4.014], [0.0, 4.257, -4.014], [-4.014, 5.676, -2.007], [-2.007, 7.095, -2.007], [0.0, 0.0, -2.007], [-6.021, 7.095, -2.007], [0.0, 5.676, -2.007], [-2.007, 1.419, -2.007], [-2.007, 8.514, 0.0], [-4.014, 4.257, 0.0], [-6.021, 8.514, 0.0], [-4.014, 9.934, 0.0], [-2.007, 2.838, 0.0], [0.0, 4.257, 0.0], [-4.014, 5.676, 2.007], [-2.007, 7.095, 2.007], [-8.028, 5.676, 2.007], [-6.021, 7.095, 2.007], [0.0, 5.676, 2.007], [-2.007, 1.419, 2.007], [-2.007, 8.514, 4.014], [-4.014, 4.257, 4.014], [2.007, 2.838, 4.014], [-4.014, 9.934, 4.014], [-2.007, 2.838, 4.014], [0.0, 4.257, 4.014], [-4.014, 5.676, 6.021], [-2.007, 7.095, 6.021], [-8.028, 5.676, 6.021], [-6.021, 7.095, 6.021], [0.0, 5.676, 6.021], [-2.007, 1.419, 6.021], [-4.012, 9.927, 7.962], [-4.029, 4.265, 8.049], [-0.025, 4.238, 8.06], [-6.01, 8.552, 7.985], [-2.014, 8.513, 8.029], [-2.054, 2.806, 8.061], [-4.052, 11.462, 9.843], [-5.951, 7.063, 9.965], [-3.841, 5.599, 10.121], [-0.016, 5.699, 10.062], [-1.999, 7.192, 10.075], [2.008, 7.211, 10.186], [-3.992, 9.906, 11.76], [1.31, 2.855, 11.731], [-3.866, 3.916, 12.134], [-1.326, 3.128, 12.401], [-0.948, 5.908, 12.428], [1.663, 5.304, 12.454], [0.087, 0.941, 12.546], [-2.239, 8.215, 12.54], [-5.481, 5.986, 12.564], [-4.181, 7.57, 14.095], [0.161, 7.498, 14.206], [-2.802, 5.369, 14.193], [-1.389, 1.276, 14.262], [-0.138, 4.65, 14.231], [-5.293, 4.115, 14.283], [-3.74, 10.39, 14.335], [1.192, 2.463, 14.327], [-1.312, 3.18, 16.02], [-5.32, 6.023, 16.004], [-5.001, 8.829, 15.98], [-0.998, 6.0, 15.999], [0.188, 0.903, 16.061], [-3.778, 3.736, 16.004], [1.648, 5.318, 16.008], [-2.366, 8.168, 16.0], [-3.827, 10.329, 17.787], [0.166, 7.502, 17.784], [-1.363, 1.266, 17.805], [-5.348, 4.104, 17.783], [1.233, 2.522, 17.798], [-2.788, 5.359, 17.783], [-0.14, 4.678, 17.791], [-4.147, 7.524, 17.783], [-1.322, 3.176, 19.575], [-5.337, 6.015, 19.558], [-5.009, 8.842, 19.574], [-1.0, 6.007, 19.567], [0.2, 0.895, 19.568], [-3.814, 3.741, 19.565], [1.651, 5.321, 19.573], [-2.355, 8.173, 19.568], [-3.824, 10.347, 21.353], [0.182, 7.511, 21.341], [-1.34, 1.265, 21.349], [-5.351, 4.11, 21.355], [1.224, 2.506, 21.346], [-2.796, 5.352, 21.351], [-0.138, 4.67, 21.342], [-4.149, 7.513, 21.348], [-1.328, 3.177, 23.131], [-5.329, 6.03, 23.141], [-5.003, 8.828, 23.138], [-0.989, 6.0, 23.111], [0.197, 0.897, 23.133], [-3.818, 3.738, 23.137], [1.657, 5.311, 23.128], [-2.366, 8.154, 23.129]]}}, {"contact_face": "(101)", "contact_strains_percent": [4.2, -2.1], "area_angstrom2": 91.1, "formula": "Al59As60Si36Ti44", "electron_barrier_eV": 0.73, "hole_barrier_eV": 1.26, "interface_energy_J_per_m2": 1.39, "rough_electron_barriers_at_the_semiconductors_upper_and_lower_faces_from_the_field_in_its_middle_eV": [0.82, 0.63], "k_mesh": [4, 2, 1], "largest_force_eV_per_angstrom": 0.079, "relaxation_settled": true, "thickest_mixed_layer_angstrom": 0.1, "contact_atoms": 80, "contact_atoms_over_3.6_angstrom_from_the_semiconductors": 52, "structure_from_the_learned_potential": {"lattice_angstrom": [[8.028, 0.0, 0.0], [0.0, 11.353, 0.0], [3.224, -3.8, 43.07]], "species": ["Si", "Ti", "Ti", "Si", "Ti", "Si", "Si", "Si", "Si", "Si", "Si", "Si", "Si", "Si", "Si", "Ti", "Ti", "Ti", "Ti", "Ti", "Ti", "Ti", "Ti", "Ti", "Al", "Ti", "As", "As", "Al", "As", "As", "Al", "Al", "Al", "As", "As", "As", "Al", "Al", "Al", "As", "As", "As", "As", "Al", "As", "Al", "Al", "Al", "Al", "Al", "Al", "Al", "As", "As", "As", "As", "Al", "As", "Al", "As", "Al", "As", "Al", "As", "Al", "As", "Al", "As", "Al", "As", "Al", "As", "Al", "As", "Al", "As", "Al", "As", "Al", "As", "Al", "As", "Al", "As", "Al", "As", "Al", "As", "Al", "As", "Al", "As", "Al", "As", "Al", "As", "Al", "As", "Al", "As", "Al", "As", "Al", "As", "Al", "As", "Al", "As", "Al", "As", "Al", "As", "As", "As", "As", "As", "Al", "Al", "Al", "Al", "Al", "Al", "As", "As", "As", "Al", "As", "Al", "As", "Al", "Al", "As", "Al", "Al", "As", "As", "Al", "As", "Al", "As", "As", "As", "Ti", "Al", "Ti", "Ti", "Ti", "Ti", "Ti", "Ti", "Ti", "Ti", "Ti", "Si", "Si", "Si", "Si", "Si", "Si", "Si", "Si", "Si", "Ti", "Ti", "Si", "Si", "Ti", "Si", "Ti", "Ti", "Ti", "Ti", "Ti", "Ti", "Ti", "Ti", "Ti", "Si", "Si", "Si", "Si", "Si", "Si", "Si", "Si", "Si", "Si", "Si", "Si", "Ti", "Ti", "Ti", "Ti", "Ti", "Ti", "Ti", "Ti", "Ti"], "cartesian_positions_angstrom": [[7.094, 1.043, -18.484], [5.282, 2.926, -18.487], [5.286, 10.509, -18.479], [7.094, 8.602, -18.451], [5.282, 6.747, -18.447], [7.072, 4.842, -18.426], [2.603, 2.935, -18.112], [2.588, 10.524, -18.067], [2.602, 6.737, -18.058], [3.912, 4.808, -17.342], [3.907, 1.047, -17.321], [3.91, 8.701, -17.28], [7.499, 10.503, -17.056], [7.482, 2.912, -17.028], [7.514, 6.725, -16.963], [1.248, 1.067, -16.854], [1.245, 4.768, -16.854], [1.269, 8.656, -16.738], [6.067, 0.98, -16.03], [6.067, 8.649, -15.991], [6.063, 4.776, -15.929], [3.712, 6.78, -15.739], [3.449, 2.916, -15.645], [3.352, 10.638, -15.509], [0.331, 10.586, -14.71], [0.1, 2.949, -14.59], [1.814, 7.396, -14.259], [5.58, 2.678, -14.247], [8.043, 5.745, -14.287], [2.028, 1.258, -14.181], [5.743, 6.879, -14.072], [5.7, 10.615, -14.025], [3.774, 4.991, -13.895], [1.973, 8.61, -12.152], [7.894, 9.937, -12.182], [4.071, 9.958, -12.195], [0.125, 4.28, -12.135], [2.07, 2.725, -12.052], [5.951, 8.328, -12.037], [6.033, 3.018, -11.88], [3.952, 4.253, -11.648], [1.994, 1.316, -10.066], [6.037, 1.397, -10.064], [1.991, 7.219, -10.08], [8.001, 11.292, -10.097], [6.048, 7.037, -9.983], [4.04, 11.314, -10.101], [0.071, 5.681, -10.051], [3.954, 5.787, -9.826], [2.003, 2.79, -8.045], [6.031, 2.828, -8.031], [6.035, 8.52, -8.007], [1.993, 8.55, -8.006], [0.024, 4.243, -8.061], [4.026, 9.933, -8.06], [8.015, 9.947, -8.044], [3.999, 4.224, -7.971], [0.0, 0.0, -6.021], [6.021, 7.095, -6.021], [0.0, 5.676, -6.021], [6.021, 1.419, -6.021], [4.014, 0.0, -6.021], [2.007, 7.095, -6.021], [4.014, 5.676, -6.021], [2.007, 1.419, -6.021], [2.007, 2.838, -4.014], [0.0, 9.934, -4.014], [2.007, 8.514, -4.014], [0.0, 4.257, -4.014], [6.021, 2.838, -4.014], [4.014, 9.934, -4.014], [6.021, 8.514, -4.014], [4.014, 4.257, -4.014], [4.014, 5.676, -2.007], [2.007, 1.419, -2.007], [4.014, 0.0, -2.007], [2.007, 7.095, -2.007], [8.028, 5.676, -2.007], [6.021, 1.419, -2.007], [8.028, 0.0, -2.007], [6.021, 7.095, -2.007], [6.021, 8.514, 0.0], [4.014, 4.257, 0.0], [6.021, 2.838, 0.0], [4.014, 9.934, 0.0], [2.007, 8.514, 0.0], [0.0, 4.257, 0.0], [2.007, 2.838, 0.0], [0.0, 9.934, 0.0], [0.0, 0.0, 2.007], [6.021, 7.095, 2.007], [0.0, 5.676, 2.007], [6.021, 1.419, 2.007], [4.014, 0.0, 2.007], [2.007, 7.095, 2.007], [4.014, 5.676, 2.007], [2.007, 1.419, 2.007], [2.007, 2.838, 4.014], [0.0, 9.934, 4.014], [2.007, 8.514, 4.014], [0.0, 4.257, 4.014], [6.021, 2.838, 4.014], [4.014, 9.934, 4.014], [6.021, 8.514, 4.014], [4.014, 4.257, 4.014], [4.014, 5.676, 6.021], [2.007, 1.419, 6.021], [4.014, 0.0, 6.021], [2.007, 7.095, 6.021], [0.0, 5.676, 6.021], [6.021, 1.419, 6.021], [0.0, 0.0, 6.021], [6.021, 7.095, 6.021], [-0.001, 9.906, 7.999], [3.999, 9.916, 8.044], [4.044, 4.284, 8.061], [8.007, 4.28, 8.088], [2.013, 2.914, 7.973], [6.021, 2.845, 8.012], [6.014, 8.49, 8.031], [1.999, 8.477, 8.032], [0.051, 11.448, 9.885], [3.956, 11.42, 9.984], [2.002, 1.531, 9.978], [2.002, 6.933, 9.982], [6.012, 1.42, 10.024], [4.057, 5.639, 10.131], [6.04, 7.09, 10.074], [7.987, 5.584, 10.212], [0.179, 10.024, 11.822], [6.102, 8.794, 11.817], [1.958, 8.371, 11.892], [3.91, 9.929, 11.964], [1.92, 2.952, 11.966], [6.071, 2.783, 12.066], [4.033, 4.219, 12.182], [7.96, 4.324, 12.388], [1.36, 10.566, 13.942], [6.19, 1.118, 13.91], [3.954, 11.459, 14.06], [1.866, 6.913, 14.051], [2.094, 1.715, 14.079], [6.179, 8.317, 14.148], [3.636, 8.738, 14.413], [3.174, 4.718, 14.494], [0.344, 5.009, 15.188], [0.336, 8.526, 15.437], [0.099, 1.055, 15.496], [5.784, 10.44, 15.753], [5.729, 2.938, 15.741], [5.757, 6.652, 15.88], [2.512, 2.907, 16.528], [2.541, 10.451, 16.612], [2.552, 6.769, 16.679], [4.29, 4.809, 16.747], [4.329, 1.03, 16.752], [4.343, 8.586, 16.837], [7.894, 3.009, 16.999], [7.914, 6.708, 17.117], [7.896, 10.462, 17.123], [1.191, 4.827, 17.791], [1.169, 1.042, 17.832], [1.18, 8.604, 17.902], [6.509, 4.811, 18.224], [6.539, 1.067, 18.228], [4.744, 10.508, 18.224], [4.712, 2.914, 18.204], [6.534, 8.582, 18.28], [4.71, 6.696, 18.276], [3.299, 8.617, 19.291], [3.287, 1.039, 19.261], [3.278, 4.792, 19.26], [0.729, 10.507, 19.641], [0.72, 2.951, 19.593], [0.732, 6.68, 19.633], [5.526, 10.502, 20.663], [5.519, 2.922, 20.646], [5.523, 6.707, 20.683], [7.322, 8.6, 20.701], [7.323, 1.047, 20.682], [7.305, 4.815, 20.688], [2.857, 10.506, 21.036], [2.842, 2.922, 21.028], [2.862, 6.704, 21.032], [4.15, 8.608, 21.812], [4.15, 1.042, 21.8], [4.152, 4.804, 21.804], [7.714, 10.499, 22.15], [7.718, 2.933, 22.158], [7.726, 6.704, 22.151], [1.488, 8.604, 22.17], [1.484, 1.038, 22.194], [1.486, 4.812, 22.181], [6.278, 8.588, 23.214], [6.276, 1.045, 23.204], [6.276, 4.824, 23.231], [3.707, 10.513, 23.564], [3.713, 2.918, 23.575], [3.718, 6.693, 23.556]]}, "structure_relaxed_in_r2scan": {"lattice_angstrom": [[8.028, 0.0, 0.0], [0.0, 11.353, 0.0], [3.296, -3.816, 43.074]], "species": ["Si", "Ti", "Ti", "Si", "Ti", "Si", "Si", "Si", "Si", "Si", "Si", "Si", "Si", "Si", "Si", "Ti", "Ti", "Ti", "Ti", "Ti", "Ti", "Ti", "Ti", "Ti", "Al", "Ti", "As", "As", "Al", "As", "As", "Al", "Al", "Al", "As", "As", "As", "Al", "Al", "Al", "As", "As", "As", "As", "Al", "As", "Al", "Al", "Al", "Al", "Al", "Al", "Al", "As", "As", "As", "As", "Al", "As", "Al", "As", "Al", "As", "Al", "As", "Al", "As", "Al", "As", "Al", "As", "Al", "As", "Al", "As", "Al", "As", "Al", "As", "Al", "As", "Al", "As", "Al", "As", "Al", "As", "Al", "As", "Al", "As", "Al", "As", "Al", "As", "Al", "As", "Al", "As", "Al", "As", "Al", "As", "Al", "As", "Al", "As", "Al", "As", "Al", "As", "Al", "As", "As", "As", "As", "As", "Al", "Al", "Al", "Al", "Al", "Al", "As", "As", "As", "Al", "As", "Al", "As", "Al", "Al", "As", "Al", "Al", "As", "As", "Al", "As", "Al", "As", "As", "As", "Ti", "Al", "Ti", "Ti", "Ti", "Ti", "Ti", "Ti", "Ti", "Ti", "Ti", "Si", "Si", "Si", "Si", "Si", "Si", "Si", "Si", "Si", "Ti", "Ti", "Si", "Si", "Ti", "Si", "Ti", "Ti", "Ti", "Ti", "Ti", "Ti", "Ti", "Ti", "Ti", "Si", "Si", "Si", "Si", "Si", "Si", "Si", "Si", "Si", "Si", "Si", "Si", "Ti", "Ti", "Ti", "Ti", "Ti", "Ti", "Ti", "Ti", "Ti"], "cartesian_positions_angstrom": [[7.075, 1.055, -18.5], [5.27, 2.94, -18.489], [5.284, 10.516, -18.466], [7.076, 8.618, -18.455], [5.267, 6.755, -18.463], [7.055, 4.857, -18.429], [2.583, 2.948, -18.12], [2.58, 10.538, -18.085], [2.6, 6.748, -18.068], [3.907, 4.822, -17.336], [3.907, 1.056, -17.336], [3.9, 8.708, -17.288], [7.512, 10.522, -17.053], [7.488, 2.935, -17.05], [7.489, 6.744, -16.955], [1.23, 1.083, -16.897], [1.23, 4.8, -16.87], [1.266, 8.662, -16.773], [6.074, 1.014, -16.034], [6.067, 8.688, -15.954], [6.053, 4.754, -15.912], [3.743, 6.786, -15.755], [3.454, 2.916, -15.66], [3.357, 10.645, -15.523], [0.314, 10.64, -14.714], [0.094, 2.894, -14.628], [1.817, 7.308, -14.247], [5.566, 2.666, -14.221], [8.034, 5.678, -14.235], [2.032, 1.236, -14.195], [5.781, 6.88, -14.052], [5.677, 10.636, -14.03], [3.779, 4.992, -13.897], [1.976, 8.572, -12.17], [7.926, 9.929, -12.175], [4.064, 9.953, -12.194], [0.122, 4.26, -12.086], [2.06, 2.704, -12.088], [5.971, 8.345, -12.071], [6.02, 3.033, -11.878], [3.925, 4.241, -11.644], [2.0, 1.326, -10.066], [6.043, 1.393, -10.062], [1.99, 7.214, -10.071], [8.015, 11.289, -10.1], [6.055, 7.057, -9.994], [4.042, 11.313, -10.11], [0.07, 5.679, -10.043], [3.96, 5.795, -9.844], [2.007, 2.795, -8.06], [6.032, 2.826, -8.044], [6.038, 8.519, -8.019], [1.994, 8.552, -8.018], [0.022, 4.246, -8.046], [4.028, 9.938, -8.053], [8.017, 9.952, -8.031], [4.005, 4.232, -7.971], [0.0, 0.0, -6.021], [6.021, 7.095, -6.021], [0.0, 5.676, -6.021], [6.021, 1.419, -6.021], [4.014, 0.0, -6.021], [2.007, 7.095, -6.021], [4.014, 5.676, -6.021], [2.007, 1.419, -6.021], [2.007, 2.838, -4.014], [0.0, 9.934, -4.014], [2.007, 8.514, -4.014], [0.0, 4.257, -4.014], [6.021, 2.838, -4.014], [4.014, 9.934, -4.014], [6.021, 8.514, -4.014], [4.014, 4.257, -4.014], [4.014, 5.676, -2.007], [2.007, 1.419, -2.007], [4.014, 0.0, -2.007], [2.007, 7.095, -2.007], [8.028, 5.676, -2.007], [6.021, 1.419, -2.007], [8.028, 0.0, -2.007], [6.021, 7.095, -2.007], [6.021, 8.514, 0.0], [4.014, 4.257, 0.0], [6.021, 2.838, 0.0], [4.014, 9.934, 0.0], [2.007, 8.514, 0.0], [0.0, 4.257, 0.0], [2.007, 2.838, 0.0], [0.0, 9.934, 0.0], [0.0, 0.0, 2.007], [6.021, 7.095, 2.007], [0.0, 5.676, 2.007], [6.021, 1.419, 2.007], [4.014, 0.0, 2.007], [2.007, 7.095, 2.007], [4.014, 5.676, 2.007], [2.007, 1.419, 2.007], [2.007, 2.838, 4.014], [0.0, 9.934, 4.014], [2.007, 8.514, 4.014], [0.0, 4.257, 4.014], [6.021, 2.838, 4.014], [4.014, 9.934, 4.014], [6.021, 8.514, 4.014], [4.014, 4.257, 4.014], [4.014, 5.676, 6.021], [2.007, 1.419, 6.021], [4.014, 0.0, 6.021], [2.007, 7.095, 6.021], [0.0, 5.676, 6.021], [6.021, 1.419, 6.021], [0.0, 0.0, 6.021], [6.021, 7.095, 6.021], [-0.007, 9.916, 7.988], [3.995, 9.919, 8.028], [4.04, 4.292, 8.054], [8.003, 4.283, 8.073], [2.011, 2.914, 7.986], [6.015, 2.846, 8.017], [6.012, 8.494, 8.039], [1.993, 8.484, 8.04], [0.04, 11.459, 9.884], [3.938, 11.416, 9.974], [1.996, 1.539, 9.983], [1.994, 6.948, 9.977], [5.99, 1.424, 10.012], [4.041, 5.646, 10.14], [6.038, 7.084, 10.064], [7.99, 5.579, 10.215], [0.176, 10.019, 11.787], [6.095, 8.796, 11.803], [1.953, 8.375, 11.905], [3.907, 9.918, 11.918], [1.898, 2.949, 11.999], [6.039, 2.796, 12.065], [4.006, 4.239, 12.198], [7.928, 4.327, 12.374], [1.268, 10.573, 13.949], [6.144, 1.137, 13.882], [3.922, 11.41, 14.036], [1.771, 6.914, 14.05], [2.08, 1.668, 14.088], [6.146, 8.357, 14.13], [3.585, 8.713, 14.442], [3.217, 4.831, 14.529], [0.315, 4.996, 15.258], [0.283, 8.534, 15.474], [0.044, 1.057, 15.52], [5.791, 10.451, 15.727], [5.717, 2.94, 15.714], [5.734, 6.657, 15.845], [2.487, 2.894, 16.546], [2.556, 10.456, 16.662], [2.542, 6.743, 16.681], [4.284, 4.806, 16.762], [4.331, 1.034, 16.76], [4.329, 8.582, 16.833], [7.893, 3.013, 17.013], [7.893, 6.696, 17.13], [7.896, 10.465, 17.13], [1.179, 4.827, 17.827], [1.162, 1.028, 17.845], [1.186, 8.597, 17.905], [6.505, 4.804, 18.232], [6.532, 1.069, 18.249], [4.763, 10.504, 18.234], [4.717, 2.918, 18.213], [6.526, 8.57, 18.274], [4.713, 6.69, 18.27], [3.306, 8.617, 19.294], [3.3, 1.031, 19.277], [3.286, 4.797, 19.283], [0.733, 10.494, 19.644], [0.741, 2.937, 19.597], [0.742, 6.69, 19.638], [5.545, 10.504, 20.68], [5.539, 2.92, 20.66], [5.544, 6.699, 20.686], [7.322, 8.593, 20.698], [7.334, 1.041, 20.687], [7.318, 4.812, 20.688], [2.872, 10.502, 21.03], [2.866, 2.919, 21.022], [2.876, 6.7, 21.025], [4.18, 8.601, 21.819], [4.177, 1.04, 21.821], [4.181, 4.803, 21.823], [7.754, 10.493, 22.157], [7.752, 2.927, 22.162], [7.761, 6.701, 22.164], [1.508, 8.602, 22.165], [1.511, 1.036, 22.192], [1.509, 4.807, 22.175], [6.315, 8.592, 23.218], [6.319, 1.039, 23.217], [6.313, 4.818, 23.242], [3.755, 10.504, 23.558], [3.757, 2.922, 23.576], [3.762, 6.697, 23.55]]}}], "notes_on_the_results": {"notes": ["in cell 1 the two interfaces together are rich in the semiconductor's anions, as the search could choose among a face's endings and add atoms; a real contact with fewer to draw on could have another barrier", "the search could add or remove atoms at the chemical potentials given, as if from a reservoir, and the interface energy includes what that gained; had the two crystals been their only source, with pure elements left over, the same cells would give 2.16 J/m², or less if those elements reacted in turn"]}, "run_times": ["structure search with the learned potential PET-MAD, 4 runs (137 to 199 atoms): 556 to 1,089 s each on 16 vCPUs (AMD EPYC, Intel Xeon).", "r²SCAN relaxation in our DFT code, 3 runs (147 to 199 atoms): 134 to 274 s each on 16 vCPUs (AMD EPYC, Intel Xeon).", "r²SCAN single point in our DFT code (152 atoms): 1,368 s on 16 vCPUs (Intel Xeon).", "r²SCAN single point in our DFT code (147 atoms): 179 s on 16 vCPUs (AMD EPYC).", "r²SCAN single point in our DFT code (199 atoms): 147 s on 60 vCPUs (Intel Xeon)."]}